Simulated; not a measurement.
{"material": "amorphous Si₀.₈Nd₀.₂O₁.₉ on 4H-SiC", "family": "amorphous insulators on GaN and silicon carbide", "design": {"channel": "4H-SiC", "host": "Si", "guest": "Nd", "share": 0.2, "nitrogen": 0}, "what": "one cell of amorphous Si₀.₈Nd₀.₂O₁.₉", "formula": "Nd8O76Si32", "method": "Quenched from the melt with the learned potential PET-MAD, which also gave the vibrations, and relaxed with its cell in r²SCAN (our DFT code). The gap with vibrations is from one snapshot, so its difference from the gap at rest is noisy. A gap is at Γ. It passes over one filled level for every 20 anions, and up to as many empty ones that are spread over fewer than ten atoms. The optical permittivity is from r²SCAN in VASP.", "check_against_measurements": {"summary": "Barriers for holes were compared with 18 photoemission values from three groups, mostly of simple oxides on GaN. A change of insulator within one group's values was 0.63 eV off, against 1.03 eV for predicting no change, but among the metal oxides alone it was hardly better than predicting no change. Barriers for electrons failed the same check (1.6 eV off, no better than no change), and oxynitrides, the interface's own dipole and the other properties are unchecked.", "properties": {"barrier for holes": {"bar": "missed, with an error in a change of 0.63 eV, where 0.5 was allowed and predicting no change gives 1.03", "least_change_taken_as_resolved": "0.65 eV"}}, "failed": {"barrier for electrons": "an error in a change of 1.63 eV, against a bar of 0.50 and 1.60 for predicting no change"}}, "known_limit": "Against 12 measured cases on GaN and SiC, ten of this method's conduction edges were within about 0.8 eV, as often high as low. MgO's was about 3 eV too low, and that of an oxide of Al and Ti 1.5 eV too high. So a change in the barrier for electrons between insulators was no better than predicting none. Where our DFT code holds a lanthanide's 4f shell in the core, it uses pslibrary's PAW files with an added f projector. That projector was set by agreement with VASP, so a repeat in VASP isn't wholly independent.", "caveats": ["The learned potential treated Nd as La. DFT has Nd with its 4f shell in the core, so the edges leave out any 4f levels.", "By our own rule, a cell is partly crystallised if its cations' strongest Bragg peak is over half a perfect crystal's. Glassy ones have 0.15 to 0.4 of it, and some lie between.", "The hybrid's gaps of these glasses can miss those of real films by about 2 eV either way. Silica's is 9.9 eV against a measured 8.9 (Afanas'ev and Stesmans, 2000), and MgO's barriers on GaN are 2.3 eV for holes and 0.1 for electrons, against a measured 1.2 and 2.8 (Supardan and colleagues, 2019)."], "quench_ps": 13.8, "partly_crystallised": false, "density_g_cm3": 3.151, "optical_permittivity_zz": 2.496, "gap_ev": {"r2scan": 4.887, "hse06": 5.957, "dielectric_dependent_pbe0": 8.176, "dielectric_dependent_pbe0_with_vibrations": 7.898}, "cations": {"Nd": {"anions_around": 6.25, "median_bond_angstrom": 2.411}, "Si": {"anions_around": 4.0, "median_bond_angstrom": 1.623}}, "largest_force_left_ev_angstrom": 0.035, "structure_from_learned_potential": {"lattice_angstrom": [[12.027, 0.0, 0.0], [0.0, 12.027, 0.0], [0.0, 0.0, 12.027]], "sites_fractional": [["O", 0.8603, 0.1804, 0.6683], ["Si", 0.936, 0.5385, 0.41], ["O", 0.7407, 0.9264, 0.5283], ["Si", 0.1678, 0.1234, 0.9032], ["Si", 0.9304, 0.0602, 0.9818], ["O", 0.7794, 0.7135, 0.5132], ["O", 0.3823, 0.4791, 0.3521], ["Si", 0.7091, 0.2463, 0.4517], ["Nd", 0.3643, 0.9819, 0.7231], ["O", 0.5666, 0.9169, 0.915], ["O", 0.3715, 0.8239, 0.9842], ["O", 0.0349, 0.2662, 0.5526], ["O", 0.2949, 0.595, 0.7663], ["O", 0.743, 0.3124, 0.0985], ["Si", 0.4941, 0.9174, 0.1792], ["O", 0.5394, 0.6879, 0.9255], ["O", 0.4312, 0.6205, 0.5168], ["Si", 0.7486, 0.211, 0.0015], ["O", 0.1654, 0.0055, 0.3669], ["O", 0.4842, 0.1077, 0.8673], ["O", 0.657, 0.2906, 0.5694], ["Si", 0.4643, 0.5112, 0.4507], ["O", 0.9467, 0.7984, 0.1774], ["Si", 0.1839, 0.5429, 0.814], ["O", 0.2407, 0.1952, 0.9942], ["O", 0.6706, 0.5778, 0.6557], ["Si", 0.6975, 0.4676, 0.3532], ["Nd", 0.2138, 0.4721, 0.2777], ["O", 0.2221, 0.1532, 0.2128], ["Si", 0.2118, 0.0236, 0.4904], ["O", 0.1268, 0.3334, 0.1417], ["Nd", 0.465, 0.6295, 0.6977], ["Si", 0.4397, 0.3801, 0.0617], ["O", 0.8763, 0.6534, 0.6969], ["O", 0.2173, 0.3367, 0.6319], ["Si", 0.927, 0.1924, 0.5501], ["O", 0.3328, 0.3364, 0.1302], ["O", 0.8575, 0.0876, 0.873], ["O", 0.695, 0.7925, 0.6947], ["O", 0.8446, 0.2448, 0.4579], ["Si", 0.4575, 0.2392, 0.8379], ["O", 0.7271, 0.4853, 0.2208], ["Si", 0.8315, 0.8338, 0.4915], ["O", 0.5654, 0.9693, 0.2797], ["Si", 0.125, 0.0598, 0.2461], ["O", 0.3369, 0.2365, 0.7818], ["Si", 0.9148, 0.8035, 0.0446], ["Si", 0.8712, 0.7527, 0.277], ["O", 0.478, 0.4131, 0.5535], ["O", 0.896, 0.4375, 0.6979], ["O", 0.1537, 0.5847, 0.9384], ["O", 0.8583, 0.1462, 0.0645], ["Si", 0.665, 0.4235, 0.1183], ["Si", 0.4774, 0.8095, 0.9081], ["O", 0.3303, 0.9715, 0.5222], ["O", 0.3769, 0.8716, 0.22], ["O", 0.7284, 0.0119, 0.7247], ["O", 0.9788, 0.5076, 0.0686], ["O", 0.0769, 0.5642, 0.7329], ["Si", 0.001, 0.9639, 0.5913], ["O", 0.4615, 0.1848, 0.5496], ["O", 0.1335, 0.9629, 0.5862], ["O", 0.9532, 0.9885, 0.7139], ["O", 0.4785, 0.0175, 0.0835], ["O", 0.5454, 0.9502, 0.6213], ["O", 0.8083, 0.4948, 0.4223], ["O", 0.6548, 0.5116, 0.0171], ["O", 0.5528, 0.4972, 0.8276], ["O", 0.4362, 0.5088, 0.0191], ["Si", 0.2181, 0.3011, 0.7603], ["Si", 0.7544, 0.6782, 0.6439], ["Si", 0.5474, 0.0389, 0.971], ["O", 0.544, 0.3735, 0.1469], ["O", 0.574, 0.8173, 0.1228], ["O", 0.0016, 0.1159, 0.2578], ["O", 0.95, 0.8469, 0.5526], ["O", 0.1482, 0.631, 0.1473], ["O", 0.6746, 0.1259, 0.4104], ["Nd", 0.9456, 0.3608, 0.1727], ["Si", 0.7074, 0.8152, 0.1337], ["Si", 0.9617, 0.5485, 0.6667], ["Si", 0.2268, 0.2475, 0.1171], ["O", 0.5906, 0.5286, 0.3989], ["O", 0.9895, 0.5529, 0.5319], ["O", 0.1884, 0.3466, 0.4112], ["O", 0.2164, 0.154, 0.5187], ["O", 0.1305, 0.9622, 0.1569], ["O", 0.7568, 0.9374, 0.1588], ["O", 0.0042, 0.4599, 0.3257], ["O", 0.232, 0.0172, 0.8575], ["O", 0.5346, 0.2865, 0.7357], ["O", 0.9528, 0.0635, 0.5102], ["O", 0.004, 0.7188, 0.9929], ["Si", 0.5192, 0.292, 0.5964], ["Nd", 0.234, 0.8168, 0.1093], ["Nd", 0.7216, 0.4041, 0.7494], ["Si", 0.6706, 0.9177, 0.6476], ["O", 0.4679, 0.3039, 0.9537], ["O", 0.6522, 0.117, 0.005], ["O", 0.0535, 0.1055, 0.9727], ["O", 0.857, 0.8614, 0.3615], ["O", 0.7458, 0.7289, 0.2345], ["O", 0.934, 0.9294, 0.0021], ["O", 0.6778, 0.3336, 0.3555], ["Si", 0.5441, 0.5545, 0.9464], ["Nd", 0.5012, 0.0273, 0.4428], ["O", 0.2029, 0.4088, 0.8352], ["O", 0.932, 0.6592, 0.3471], ["Nd", 0.8181, 0.0511, 0.2832], ["Si", 0.848, 0.0679, 0.7433], ["Si", 0.1666, 0.2795, 0.5206], ["Si", 0.0682, 0.604, 0.0407], ["O", 0.1317, 0.2049, 0.7989], ["O", 0.4382, 0.8144, 0.7776], ["O", 0.7838, 0.7709, 0.0282], ["O", 0.7517, 0.2795, 0.8901]]}, "structure_after_r2scan": {"lattice_angstrom": [[11.919, 0.339, 0.069], [0.339, 11.895, 0.307], [0.069, 0.307, 12.168]], "sites_fractional": [["O", 0.8619, 0.1687, 0.6507], ["Si", 0.9337, 0.5293, 0.4107], ["O", 0.7368, 0.9303, 0.5394], ["Si", 0.1729, 0.1355, 0.9002], ["Si", 0.9425, 0.0647, 0.9772], ["O", 0.7741, 0.7163, 0.5175], ["O", 0.3635, 0.5037, 0.3631], ["Si", 0.7115, 0.2443, 0.4406], ["Nd", 0.3711, 0.0175, 0.7122], ["O", 0.5598, 0.9161, 0.9249], ["O", 0.3589, 0.8254, 0.9866], ["O", 0.0375, 0.2554, 0.5373], ["O", 0.2729, 0.6275, 0.769], ["O", 0.7465, 0.3079, 0.1032], ["Si", 0.4747, 0.9187, 0.1868], ["O", 0.5319, 0.694, 0.9196], ["O", 0.428, 0.6264, 0.5294], ["Si", 0.741, 0.2082, 0.0073], ["O", 0.1838, 0.0337, 0.3687], ["O", 0.4884, 0.1128, 0.8695], ["O", 0.6577, 0.2741, 0.5608], ["Si", 0.4552, 0.523, 0.454], ["O", 0.9493, 0.8014, 0.1857], ["Si", 0.1782, 0.5466, 0.8098], ["O", 0.2449, 0.2109, 0.9813], ["O", 0.6603, 0.5771, 0.6535], ["Si", 0.6865, 0.4767, 0.3434], ["Nd", 0.2131, 0.4554, 0.2786], ["O", 0.2308, 0.146, 0.1907], ["Si", 0.2298, 0.0127, 0.4902], ["O", 0.1243, 0.3368, 0.1358], ["Nd", 0.4474, 0.6515, 0.7051], ["Si", 0.435, 0.3828, 0.0513], ["O", 0.8686, 0.6377, 0.6982], ["O", 0.2099, 0.3364, 0.6193], ["Si", 0.9318, 0.1829, 0.5353], ["O", 0.3304, 0.3389, 0.1238], ["O", 0.8896, 0.1017, 0.8595], ["O", 0.6922, 0.7863, 0.7035], ["O", 0.8486, 0.2434, 0.4427], ["Si", 0.4566, 0.244, 0.8324], ["O", 0.7095, 0.4906, 0.2102], ["Si", 0.8304, 0.8345, 0.5], ["O", 0.5236, 0.9717, 0.2928], ["Si", 0.1328, 0.0686, 0.2456], ["O", 0.3405, 0.2317, 0.7675], ["Si", 0.9162, 0.8084, 0.0543], ["Si", 0.876, 0.7555, 0.2882], ["O", 0.476, 0.408, 0.5409], ["O", 0.8874, 0.4192, 0.7075], ["O", 0.1333, 0.56, 0.9348], ["O", 0.8588, 0.1402, 0.0575], ["Si", 0.6602, 0.421, 0.1127], ["Si", 0.4649, 0.82, 0.9082], ["O", 0.3547, 0.9648, 0.5195], ["O", 0.3611, 0.8589, 0.2136], ["O", 0.7638, 0.989, 0.7422], ["O", 0.9684, 0.5142, 0.0848], ["O", 0.071, 0.5452, 0.7277], ["Si", 0.0151, 0.949, 0.582], ["O", 0.4608, 0.1777, 0.5571], ["O", 0.1463, 0.9282, 0.5596], ["O", 0.9867, 0.9878, 0.7048], ["O", 0.4652, 0.0216, 0.0864], ["O", 0.5607, 0.9753, 0.6528], ["O", 0.8023, 0.4985, 0.4037], ["O", 0.6504, 0.5072, 0.0056], ["O", 0.5398, 0.5061, 0.8219], ["O", 0.4288, 0.5157, 0.0135], ["Si", 0.2209, 0.3082, 0.7489], ["Si", 0.7468, 0.6725, 0.6461], ["Si", 0.5429, 0.0387, 0.9785], ["O", 0.5407, 0.3658, 0.1345], ["O", 0.5728, 0.8258, 0.1401], ["O", 0.0104, 0.1417, 0.2534], ["O", 0.9472, 0.8384, 0.5639], ["O", 0.1562, 0.6158, 0.1413], ["O", 0.6886, 0.1249, 0.3931], ["Nd", 0.9457, 0.3573, 0.1837], ["Si", 0.7061, 0.8269, 0.1515], ["Si", 0.9531, 0.5277, 0.6697], ["Si", 0.2279, 0.2521, 0.1045], ["O", 0.5782, 0.5409, 0.3907], ["O", 0.9753, 0.5286, 0.5354], ["O", 0.2083, 0.3068, 0.402], ["O", 0.2199, 0.1303, 0.5562], ["O", 0.1184, 0.9575, 0.1812], ["O", 0.75, 0.9474, 0.1799], ["O", 0.0095, 0.45, 0.3315], ["O", 0.2404, 0.0319, 0.85], ["O", 0.5352, 0.2894, 0.7287], ["O", 0.9606, 0.0522, 0.4973], ["O", 0.0078, 0.722, 0.0025], ["Si", 0.5195, 0.2863, 0.5906], ["Nd", 0.2241, 0.8106, 0.1134], ["Nd", 0.7066, 0.4008, 0.7464], ["Si", 0.683, 0.9197, 0.6687], ["O", 0.4582, 0.3127, 0.9416], ["O", 0.6488, 0.1117, 0.0135], ["O", 0.067, 0.1057, 0.9804], ["O", 0.8609, 0.8641, 0.371], ["O", 0.7503, 0.7334, 0.251], ["O", 0.9398, 0.9325, 0.0028], ["O", 0.6694, 0.3415, 0.3531], ["Si", 0.5371, 0.5591, 0.9396], ["Nd", 0.5323, 0.022, 0.4596], ["O", 0.2358, 0.4175, 0.8149], ["O", 0.9426, 0.6577, 0.3578], ["Nd", 0.8429, 0.052, 0.2832], ["Si", 0.8738, 0.0613, 0.7392], ["Si", 0.1734, 0.2604, 0.5197], ["Si", 0.0658, 0.5957, 0.0446], ["O", 0.1279, 0.2264, 0.801], ["O", 0.4284, 0.835, 0.7788], ["O", 0.7836, 0.7859, 0.045], ["O", 0.732, 0.2796, 0.8953]]}, "run_times": ["r²SCAN and HSE06 on the channel's crystal in our DFT code (8 atoms): 8 s on 16 vCPUs (Intel Xeon).", "melt, quench and vibrations of the glass with PET-MAD, 6 runs (116 atoms): 2,160 to 2,812 s each on 4 vCPUs (AMD EPYC).", "r²SCAN relaxation of the glass in our DFT code, 6 runs (116 atoms): 204 to 504 s each on 16 vCPUs (AMD EPYC, Intel Xeon).", "levels of the glass in our DFT code, once with HSE06 and twice with dielectric-dependent PBE0, 6 runs (116 atoms): 212 to 333 s each on 16 vCPUs (AMD EPYC).", "melt and quench of the insulator on the channel with PET-MAD, 10 runs (296 atoms): 753 to 2,595 s each on 16 vCPUs (AMD EPYC, Intel Xeon).", "r²SCAN relaxation of the stack in our DFT code, 10 runs (392 atoms): 276 to 676 s each on 16 vCPUs (AMD EPYC, Intel Xeon)."]}